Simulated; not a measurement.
{"material": "amorphous SiO₂/largely crystalline HfO₂ with an oxide layer of 50% Mg and 50% Y", "family": "dipole layers between amorphous silica and largely crystalline hafnia", "design": {"dopant": "Mg", "codopant": "Y", "share": 50}, "added_cations_1e14_per_cm2": {"Mg": 3.63, "Y": 3.63}, "method": "Learned potentials made this structure. NEP89 quenched the two films, and PET-MAD relaxed them, and then, with every mass set to 25 u, melted the middle of the stack at 5000 K, held it at 3200 K for 4.5 ps, cooled it to 1400 K in 9 ps and then to 100 K, and relaxed it. r²SCAN at 500 eV (PAW, Γ point, dipole correction) then relaxed it for up to 12 steps, towards 0.12 eV/Å. Atoms tagged 0 stayed where the potentials put them, and those tagged 2 moved as one body. The undoped stacks' and crystalline oxides' values were calculated beforehand in the DFT code, with the same PAW files. A threshold shift is the vacuum step of a blank, which is the same stack with a layer of HfO₂, less this stack's.", "check_against_measurements": "This method missed its check: for six elements, differences between mean shifts were 0.32 V off, where 0.25 was allowed and predicting no change gives 0.44. That supports a large change's direction, and not its size. The other quantities are unchecked. Measured with Y alone, in other stacks: −0.14 V for 0.1 nm of its oxide, and −0.22 V for 0.7 nm (Zheng et al., IEEE Transactions on Electron Devices, 2022).", "limits": "There is no silicon channel, gate metal or fixed charge, and the layer was put at the interface by hand. The potentials have no explicit long-range electrostatics. PET-MAD's energies favour large dipoles more than r²SCAN's do, so it probably exaggerates differences between layers. The slab's free faces can set its gap. The melt's height is fixed by an assumed volume for each oxide, which the added thickness mostly repeats.", "note": "This is one small glass. Its step scatters from glass to glass by 0.6 to 1.2 V, depending on the layer, so only the mean of many is a prediction. A state's shares are as the DFT code divides it among the atoms, and another division would give other shares.", "zero_of_the_shifts": "The blank only adds HfO₂ to HfO₂, which should shift nothing, yet its vacuum step lies 0.26 ± 0.05 V from that of the stack with no layer, for an unknown cause. So the zero of these shifts is unsure by about that much, and those from the blank were mostly more negative than the measured ones.", "threshold_shift_of_all_cells_V": {"mean": -0.422, "standard_error": 0.072, "cells": 128, "mean_from_the_stack_with_no_layer": -0.158}, "r2SCAN": {"vacuum_step_hafnia_less_silica_eV": -1.116, "slab_gap_eV": 4.118, "highest_filled_state_shares": {"Si": 0.03, "O": 0.95, "Hf": 0.01, "Mg": 0.02, "Y": 0.0}, "lowest_empty_state_shares": {"Si": 0.01, "O": 0.38, "Hf": 0.52, "Mg": 0.0, "Y": 0.09}, "threshold_shift_V": -0.132, "largest_force_left_eV_per_angstrom": 0.047, "dopants": {"Mg": {"effective_coordination_number": 3.81, "oxygen_bond_angstrom": 1.974, "share_of_its_oxygens_on_Si": 0.73, "share_of_its_oxygens_on_Hf": 0.27}, "Y": {"effective_coordination_number": 5.53, "oxygen_bond_angstrom": 2.292, "share_of_its_oxygens_on_Si": 0.39, "share_of_its_oxygens_on_Hf": 0.74}}, "Si_O_Si_bridges": 41, "oxygens_on_one_Si": 14, "O_O_bonds": 0}, "structure_from_the_learned_potentials": {"cell_angstrom": [10.5, 10.5, 29.0], "elements": "Si O O O O O O Si O Si O O Si O Si Si O O O O O O O Si O Si Si Si O Si O O Si O Si O O O Si Si O O O O O O Si Si O O O O O O Si Si O O O O O Si Si O O O O Si O Si O Si Hf O O Hf O O Hf Hf Hf O O Hf O O Hf O O O O O O Hf Hf O O Hf O O O O O O O O Hf O O Hf O O Hf Hf O O Hf O O O O O O Hf O Hf O O O Hf O O O Hf Hf Hf Hf O O O O O Hf Hf O Mg Mg O O O Y Mg Y O O O Y Y O Mg O O", "tags": "111010101010111010011001010101100011111010010110000111001101001101000001211112221112221121212212111211121112221221221211222121111212212121212222111111111111111111", "positions_angstrom": [[7.745, 0.064, 13.521], [1.792, 10.474, 11.588], [3.692, 5.526, 12.457], [4.388, 4.452, 6.283], [2.582, 7.939, 12.116], [7.135, 4.186, 6.216], [0.826, 2.871, 9.502], [8.097, 5.47, 6.592], [6.869, 0.763, 12.315], [2.338, 1.19, 6.028], [6.193, 1.237, 10.03], [5.652, 2.505, 7.661], [5.886, 6.323, 9.215], [9.461, 7.717, 9.413], [9.43, 2.62, 13.25], [0.326, 8.301, 8.653], [10.33, 9.141, 14.713], [5.387, 7.601, 8.261], [7.51, 8.94, 7.194], [4.89, 6.22, 10.448], [4.62, 7.828, 13.792], [2.685, 3.723, 7.996], [7.8, 0.941, 7.785], [10.04, 3.437, 10.366], [9.202, 10.196, 5.639], [5.811, 0.107, 11.222], [0.176, 9.542, 5.97], [3.366, 7.021, 13.199], [9.549, 5.746, 5.891], [2.936, 1.156, 11.485], [9.307, 6.826, 14.013], [5.148, 8.707, 5.999], [6.307, 1.23, 8.432], [0.181, 9.492, 7.584], [1.464, 8.89, 11.449], [6.846, 10.324, 14.815], [0.067, 8.421, 12.144], [7.362, 6.547, 10.008], [8.905, 6.165, 9.47], [5.132, 10.328, 6.255], [10.448, 3.18, 12.009], [1.743, 5.409, 6.055], [5.978, 4.854, 8.497], [2.628, 2.345, 12.504], [0.517, 6.892, 7.862], [3.125, 1.715, 9.934], [5.177, 5.258, 11.764], [0.481, 6.482, 6.288], [0.49, 7.967, 5.503], [2.345, 2.781, 5.57], [3.814, 0.568, 5.71], [6.121, 9.118, 10.898], [1.37, 8.633, 9.825], [10.483, 3.024, 14.45], [2.765, 4.144, 6.425], [6.256, 7.944, 6.93], [8.634, 2.766, 10.16], [8.152, 4.886, 15.468], [8.501, 5.274, 8.167], [4.341, 0.419, 11.776], [6.557, 0.323, 5.592], [7.849, 10.387, 6.523], [8.693, 6.412, 15.496], [2.4, 6.232, 14.295], [1.267, 0.123, 5.398], [9.864, 5.133, 10.305], [5.297, 0.058, 7.881], [2.272, 2.344, 8.741], [1.971, 1.234, 7.611], [5.749, 4.013, 7.107], [7.004, 6.656, 6.312], [9.692, 8.366, 13.518], [10.001, 2.252, 23.167], [4.695, 0.493, 19.702], [9.811, 0.601, 19.666], [0.615, 5.804, 19.478], [7.201, 0.485, 19.919], [3.603, 4.001, 23.593], [2.161, 7.5, 22.072], [4.752, 5.749, 23.16], [3.257, 3.959, 18.554], [2.012, 5.728, 18.007], [4.498, 5.382, 17.794], [10.0, 5.752, 23.175], [6.001, 5.75, 21.575], [6.043, 0.499, 23.541], [0.417, 2.317, 19.485], [1.825, 4.01, 20.03], [8.852, 7.503, 23.602], [4.382, 2.404, 17.955], [8.855, 0.508, 23.602], [1.808, 0.481, 19.844], [8.853, 4.0, 23.597], [4.75, 9.247, 23.165], [0.523, 9.252, 19.46], [0.751, 9.245, 21.59], [7.156, 2.107, 17.88], [8.39, 0.516, 18.228], [9.708, 9.415, 17.75], [0.794, 4.003, 23.54], [4.521, 9.275, 17.721], [1.882, 7.532, 19.953], [9.953, 4.141, 19.11], [3.279, 9.248, 21.778], [7.134, 9.361, 17.89], [9.091, 1.025, 13.523], [3.247, 7.522, 18.152], [8.53, 2.253, 21.778], [0.795, 0.502, 23.54], [7.416, 7.502, 22.068], [9.644, 6.508, 16.835], [3.603, 7.5, 23.592], [10.002, 9.251, 23.177], [5.882, 5.693, 19.475], [8.53, 9.254, 21.791], [3.275, 5.75, 21.776], [5.759, 9.283, 19.448], [0.758, 2.251, 21.584], [4.622, 4.003, 19.967], [4.674, 7.447, 19.559], [0.749, 5.754, 21.588], [3.282, 2.249, 21.783], [6.044, 4.006, 23.54], [3.677, 5.388, 15.764], [3.604, 0.498, 23.596], [5.805, 2.24, 19.462], [7.257, 5.881, 18.04], [1.756, 0.599, 16.109], [5.163, 4.71, 14.908], [7.418, 0.503, 22.074], [9.88, 7.418, 19.411], [8.528, 5.753, 21.787], [6.043, 7.496, 23.536], [8.324, 7.634, 18.04], [7.414, 4.003, 22.068], [0.945, 2.323, 16.133], [4.75, 2.25, 23.172], [1.82, 9.008, 17.886], [6.004, 2.256, 21.59], [7.136, 3.964, 19.853], [0.794, 7.502, 23.55], [6.004, 9.246, 21.583], [2.165, 4.0, 22.067], [2.167, 0.499, 22.069], [6.386, 5.979, 12.601], [0.666, 9.447, 16.317], [6.886, 7.689, 11.837], [9.801, 2.035, 17.406], [2.334, 3.763, 15.594], [3.838, 7.342, 16.271], [3.174, 0.522, 18.054], [6.852, 4.6, 13.972], [8.268, 3.999, 17.627], [1.786, 2.518, 18.015], [5.509, 3.74, 11.548], [7.185, 7.591, 19.899], [1.838, 4.068, 13.317], [5.644, 8.626, 15.614], [8.02, 3.335, 13.053], [7.102, 2.702, 11.33], [7.534, 7.518, 15.919], [8.213, 9.01, 13.009]]}, "structure_after_r2SCAN": {"cell_angstrom": [10.5, 10.5, 29.0], "elements": "Si O O O O O O Si O Si O O Si O Si Si O O O O O O O Si O Si Si Si O Si O O Si O Si O O O Si Si O O O O O O Si Si O O O O O O Si Si O O O O O Si Si O O O O Si O Si O Si Hf O O Hf O O Hf Hf Hf O O Hf O O Hf O O O O O O Hf Hf O O Hf O O O O O O O O Hf O O Hf O O Hf Hf O O Hf O O O O O O Hf O Hf O O O Hf O O O Hf Hf Hf Hf O O O O O Hf Hf O Mg Mg O O O Y Mg Y O O O Y Y O Mg O O", "tags": "111010101010111010011001010101100011111010010110000111001101001101000001211112221112221121212212111211121112221221221211222121111212212121212222111111111111111111", "positions_angstrom": [[7.882, 0.231, 13.494], [1.878, 10.551, 11.556], [3.796, 5.653, 12.499], [4.388, 4.452, 6.283], [2.74, 8.045, 11.987], [7.135, 4.186, 6.216], [0.845, 2.873, 9.497], [8.097, 5.47, 6.592], [6.972, 0.877, 12.287], [2.338, 1.19, 6.028], [6.218, 1.306, 10.025], [5.652, 2.505, 7.661], [5.898, 6.327, 9.205], [9.465, 7.739, 9.419], [9.522, 2.813, 13.24], [0.326, 8.301, 8.653], [10.476, 9.367, 14.674], [5.387, 7.601, 8.261], [7.51, 8.94, 7.194], [4.907, 6.229, 10.436], [4.731, 8.013, 13.742], [2.685, 3.723, 7.996], [7.8, 0.941, 7.785], [10.091, 3.49, 10.362], [9.202, 10.196, 5.639], [5.892, 0.195, 11.232], [0.176, 9.542, 5.97], [3.479, 7.197, 13.149], [9.549, 5.746, 5.891], [3.019, 1.235, 11.482], [9.419, 7.034, 14.051], [5.148, 8.707, 5.999], [6.307, 1.23, 8.432], [0.181, 9.492, 7.584], [1.565, 8.97, 11.393], [6.981, 10.536, 14.79], [0.205, 8.494, 12.148], [7.377, 6.568, 9.98], [8.919, 6.182, 9.45], [5.132, 10.328, 6.255], [10.538, 3.318, 11.994], [1.743, 5.409, 6.055], [5.978, 4.854, 8.497], [2.703, 2.437, 12.488], [0.517, 6.892, 7.862], [3.178, 1.762, 9.921], [5.262, 5.354, 11.785], [0.481, 6.482, 6.288], [0.49, 7.967, 5.503], [2.345, 2.781, 5.57], [3.814, 0.568, 5.71], [6.214, 9.209, 10.906], [1.393, 8.675, 9.79], [10.56, 3.273, 14.428], [2.765, 4.144, 6.425], [6.256, 7.944, 6.93], [8.682, 2.816, 10.207], [8.204, 5.168, 15.502], [8.501, 5.274, 8.167], [4.427, 0.509, 11.809], [6.557, 0.323, 5.592], [7.849, 10.387, 6.523], [8.768, 6.684, 15.527], [2.465, 6.504, 14.247], [1.267, 0.123, 5.398], [9.915, 5.179, 10.263], [5.297, 0.058, 7.881], [2.272, 2.344, 8.741], [1.971, 1.234, 7.611], [5.749, 4.013, 7.107], [7.004, 6.656, 6.312], [9.833, 8.545, 13.517], [10.034, 2.662, 23.14], [4.738, 0.879, 19.662], [9.851, 0.985, 19.658], [0.66, 6.2, 19.443], [7.242, 0.878, 19.891], [3.636, 4.411, 23.566], [2.194, 7.91, 22.044], [4.784, 6.159, 23.132], [3.311, 4.351, 18.557], [2.06, 6.111, 17.976], [4.546, 5.775, 17.794], [10.032, 6.161, 23.148], [6.034, 6.16, 21.547], [6.076, 0.909, 23.514], [0.464, 2.703, 19.472], [1.87, 4.419, 20.007], [8.884, 7.912, 23.575], [4.436, 2.802, 17.936], [8.888, 0.918, 23.574], [1.855, 0.884, 19.811], [8.885, 4.41, 23.57], [4.783, 9.657, 23.138], [0.578, 9.653, 19.432], [0.784, 9.655, 21.563], [7.202, 2.486, 17.862], [8.439, 0.902, 18.212], [9.769, 9.808, 17.716], [0.827, 4.413, 23.512], [4.576, 9.644, 17.686], [1.937, 7.93, 19.919], [10.001, 4.535, 19.129], [3.312, 9.658, 21.75], [7.197, 9.739, 17.856], [9.207, 1.213, 13.489], [3.297, 7.921, 18.124], [8.563, 2.662, 21.75], [0.828, 0.911, 23.513], [7.449, 7.912, 22.041], [9.695, 6.783, 16.882], [3.636, 7.909, 23.565], [10.035, 9.661, 23.15], [5.906, 6.092, 19.452], [8.562, 9.664, 21.763], [3.308, 6.16, 21.749], [5.815, 9.674, 19.413], [0.79, 2.66, 21.557], [4.664, 4.394, 19.966], [4.722, 7.847, 19.537], [0.782, 6.164, 21.561], [3.315, 2.658, 21.756], [6.077, 4.416, 23.513], [3.722, 5.726, 15.752], [3.636, 0.908, 23.569], [5.85, 2.627, 19.434], [7.284, 6.28, 18.033], [1.766, 0.99, 16.1], [5.239, 5.053, 14.947], [7.45, 0.912, 22.046], [9.936, 7.827, 19.389], [8.561, 6.163, 21.76], [6.076, 7.906, 23.509], [8.38, 8.016, 18.034], [7.447, 4.413, 22.041], [0.987, 2.709, 16.158], [4.783, 2.66, 23.145], [1.88, 9.41, 17.861], [6.037, 2.666, 21.562], [7.178, 4.359, 19.82], [0.826, 7.912, 23.522], [6.037, 9.656, 21.556], [2.198, 4.409, 22.04], [2.199, 0.908, 22.042], [6.481, 6.108, 12.572], [0.723, 9.823, 16.287], [7.045, 7.8, 11.809], [9.848, 2.43, 17.427], [2.412, 4.073, 15.551], [3.866, 7.692, 16.236], [3.232, 0.911, 18.019], [6.933, 4.795, 14.016], [8.319, 4.382, 17.676], [1.846, 2.908, 18.014], [5.572, 3.823, 11.64], [7.24, 8.005, 19.871], [1.985, 4.212, 13.278], [5.705, 8.895, 15.561], [8.099, 3.511, 13.082], [7.16, 2.795, 11.378], [7.632, 7.827, 15.897], [8.364, 9.191, 12.987]]}, "run_times": ["melt and quench of 2 cells with the learned potential PET-MAD, 64 runs (162 atoms): 3,751 to 5,517 s each on 4 vCPUs (AMD EPYC).", "r²SCAN relaxation, 128 runs (162 atoms): 134 to 1,151 s each on 16 vCPUs (AMD EPYC, Intel Xeon).", "HSE06 single point, 4 runs (162 atoms): 426 to 586 s each on 16 vCPUs (AMD EPYC)."]}